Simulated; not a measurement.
{"formula": "C11H9Cl2N3O", "space_group": "P-1", "property": "electric field gradients and quadrupole couplings", "method": {"name": "r²SCAN+rVV10", "program": "dft", "known_error": "In our tests on 74 crystals, 83 quadrupole couplings of various elements lay typically 10% from the measured ones, and within 25% four times in five, though small ones can be far off."}, "notes": ["The gradients are for atoms at rest. Vzz is the tensor's principal value of largest size. A coupling is the size of eQVzz/h, for the isotope's tabulated quadrupole moment Q (Stone, IAEA, INDC(NDS)-0833, 2021). A site's number counts its element's sites in the structure's order.", "Our tests had no ²H, and no ¹⁴N in a molecule. Where water or a CH₃, NH₃ or NH₄ group turns, a measured coupling is an average, and can be far smaller.", "The remaining notes are on the crystal's structure and ground state.", "In a crystal of molecules, the gap in r²SCAN+rVV10 was typically 35 to 45% narrower than by G₀W₀ in our tests."], "caution": "Some of these results are doubtful; see the notes after them.", "structure": {"cell": {"a": 6.66, "b": 6.9, "c": 12.22, "alpha": 80.84, "beta": 78.62, "gamma": 74.15}, "sites": [["C", "2i", -0.0032, 0.3738, 0.1207], ["C", "2i", 0.1878, 0.1355, 0.0317], ["C", "2i", 0.2333, 0.798, 0.5092], ["C", "2i", 0.2774, 0.5505, 0.1268], ["C", "2i", 0.3081, 0.4158, 0.3294], ["C", "2i", 0.3284, 0.2712, 0.5271], ["C", "2i", 0.3397, 0.8518, 0.4039], ["C", "2i", 0.3448, 0.7139, 0.5968], ["C", "2i", 0.424, 0.4657, 0.213], ["C", "2i", 0.4353, 0.3216, 0.4203], ["C", "2i", 0.4396, 0.1833, 0.6142], ["H", "2i", 0.1303, 0.5176, 0.8357], ["H", "2i", 0.0637, 0.82, 0.5225], ["H", "2i", 0.1413, 0.6668, 0.1595], ["H", "2i", 0.1573, 0.3062, 0.5423], ["H", "2i", 0.2385, -0.0008, 0.9901], ["H", "2i", 0.2567, 0.676, 0.6781], ["H", "2i", 0.3609, 0.6179, 0.0508], ["H", "2i", 0.4553, 0.6687, 0.814], ["H", "2i", 0.509, 0.5791, 0.2173], ["O", "2i", 0.1152, 0.4537, 0.3487], ["N", "2i", 0.0152, 0.7895, 0.9194], ["N", "2i", 0.1949, 0.395, 0.0973], ["N", "2i", 0.3211, 0.2427, 0.0395], ["Cl", "2i", 0.1977, 0.9589, 0.2966], ["Cl", "2i", 0.3054, 0.1192, 0.7451]], "relaxed_in": "r²SCAN+rVV10", "starting_structure": "a measured one from the Crystallography Open Database"}, "values": {"sites": {"C1": {"Vzz_1e21_V_per_m2": -2.03, "asymmetry": 0.19}, "C2": {"Vzz_1e21_V_per_m2": -2.21, "asymmetry": 0.57}, "C3": {"Vzz_1e21_V_per_m2": 2.54, "asymmetry": 0.37}, "C4": {"Vzz_1e21_V_per_m2": 3.59, "asymmetry": 0.4}, "C5": {"Vzz_1e21_V_per_m2": 4.96, "asymmetry": 0.13}, "C6": {"Vzz_1e21_V_per_m2": 3.15, "asymmetry": 0.3}, "C7": {"Vzz_1e21_V_per_m2": -3.13, "asymmetry": 0.6}, "C8": {"Vzz_1e21_V_per_m2": 3.24, "asymmetry": 0.02}, "C9": {"Vzz_1e21_V_per_m2": 0.67, "asymmetry": 0.42}, "C10": {"Vzz_1e21_V_per_m2": 2.21, "asymmetry": 0.36}, "C11": {"Vzz_1e21_V_per_m2": -2.9, "asymmetry": 0.9}, "H1": {"Vzz_1e21_V_per_m2": 2.91, "asymmetry": 0.09, "isotope": "2H", "quadrupole_coupling_size_MHz": 0.201, "highest_NQR_line_MHz": 0.156}, "H2": {"Vzz_1e21_V_per_m2": 2.9, "asymmetry": 0.06, "isotope": "2H", "quadrupole_coupling_size_MHz": 0.2, "highest_NQR_line_MHz": 0.153}, "H3": {"Vzz_1e21_V_per_m2": 2.71, "asymmetry": 0.09, "isotope": "2H", "quadrupole_coupling_size_MHz": 0.187, "highest_NQR_line_MHz": 0.145}, "H4": {"Vzz_1e21_V_per_m2": 2.82, "asymmetry": 0.04, "isotope": "2H", "quadrupole_coupling_size_MHz": 0.195, "highest_NQR_line_MHz": 0.148}, "H5": {"Vzz_1e21_V_per_m2": 2.83, "asymmetry": 0.06, "isotope": "2H", "quadrupole_coupling_size_MHz": 0.196, "highest_NQR_line_MHz": 0.15}, "H6": {"Vzz_1e21_V_per_m2": 2.92, "asymmetry": 0.06, "isotope": "2H", "quadrupole_coupling_size_MHz": 0.202, "highest_NQR_line_MHz": 0.154}, "H7": {"Vzz_1e21_V_per_m2": 2.65, "asymmetry": 0.06, "isotope": "2H", "quadrupole_coupling_size_MHz": 0.183, "highest_NQR_line_MHz": 0.14}, "H8": {"Vzz_1e21_V_per_m2": 2.63, "asymmetry": 0.04, "isotope": "2H", "quadrupole_coupling_size_MHz": 0.182, "highest_NQR_line_MHz": 0.138}, "H9": {"Vzz_1e21_V_per_m2": 2.69, "asymmetry": 0.03, "isotope": "2H", "quadrupole_coupling_size_MHz": 0.186, "highest_NQR_line_MHz": 0.141}, "O": {"Vzz_1e21_V_per_m2": -17.9, "asymmetry": 0.29, "isotope": "17O", "quadrupole_coupling_size_MHz": 11.1, "highest_NQR_line_MHz": 3.28}, "N1": {"Vzz_1e21_V_per_m2": -7.83, "asymmetry": 0.05, "isotope": "14N", "quadrupole_coupling_size_MHz": 3.87, "highest_NQR_line_MHz": 2.95}, "N2": {"Vzz_1e21_V_per_m2": -5.79, "asymmetry": 0.63, "isotope": "14N", "quadrupole_coupling_size_MHz": 2.86, "highest_NQR_line_MHz": 2.6}, "N3": {"Vzz_1e21_V_per_m2": -8.81, "asymmetry": 0.78, "isotope": "14N", "quadrupole_coupling_size_MHz": 4.35, "highest_NQR_line_MHz": 4.12}, "Cl1": {"Vzz_1e21_V_per_m2": 35.9, "asymmetry": 0.2, "Vzz_axis": "towards a neighbouring C", "isotope": "35Cl", "quadrupole_coupling_size_MHz": 70.9, "highest_NQR_line_MHz": 35.7}, "Cl2": {"Vzz_1e21_V_per_m2": 36.1, "asymmetry": 0.19, "Vzz_axis": "towards a neighbouring C", "isotope": "35Cl", "quadrupole_coupling_size_MHz": 71.3, "highest_NQR_line_MHz": 35.8}}}, "ground_state": {"method": "r²SCAN+rVV10", "program": "dft", "energy_above_hull_meV_per_atom": 337, "magnetic_order": "none"}, "notes_on_the_results": {"notes": ["By Löwdin's projections, Cl1's p orbital along the axis of Vzz holds 1.25 electrons, and the two across it 1.92 each on average; Cl2's p orbital along the axis of Vzz holds 1.25 electrons, and the two across it 1.93 each on average. These counts move charge from anions to cations, so they compare only between sites with like neighbours, and to about 0.03 electron. In our tests such counts followed large changes of a gradient, but not always those of about 10%.", "Where the asymmetry is near 1, Vzz's sign and axis say little.", "The remaining notes are on the crystal's structure and ground state.", "Its volume ends 8% smaller than in the measured structure from which it began. The calculation leaves out thermal and zero-point expansion."]}, "run_times": {"this_property": ["r²SCAN+rVV10 single point with electric field gradients (52 atoms, 90 k-points): 37 s on 16 vCPUs (Intel Xeon).", "r²SCAN+rVV10 single point (52 atoms, 90 k-points): 47 s on 16 vCPUs (Intel Xeon).", "Together these used 22 vCPU-minutes."]}}